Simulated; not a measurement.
{"formula": "ThNI", "space_group": "P4/nmm", "property": "electronic permittivity and Born charges", "method": {"name": "HSE06 perturbation theory, with the ions held, on the structure from r²SCAN+rVV10", "program": "dft", "known_error": "In our tests of HSE06 on 19 crystals without moments, the electronic permittivity was typically 2% from the measured one, and at worst 35% too low."}, "notes": ["The indices and the reflectance, at normal incidence, hold well below the gap and above the vibrations, and the polarisability is by Clausius and Mossotti's relation. A single permittivity is a mean over directions, and the single index and the reflectance follow from the mean electronic permittivity. The principal indices are listed lowest first, and the birefringence is their spread.", "Tensors have x along a and y in the plane of a and b, and a Born tensor is that of the atom at its site's listed position, with a row for each direction of the field.", "The structure's stability wasn't tested in HSE06.", "The values leave out spin–orbit coupling.", "The remaining notes are on the crystal's structure and ground state.", "The gap in r²SCAN+rVV10 is typically 20 to 30% too narrow, by our tests.", "With spin–orbit coupling a gap in r²SCAN+rVV10 is usually too narrow, so it needn't be nearer the real one than the gap without."], "structure": {"origin_choice": 2, "cell": {"a": 4.108, "c": 9.268}, "sites": [["Th", "2c", 0.25, 0.25, 0.1227], ["N", "2a", 0.75, 0.25, 0], ["I", "2c", 0.25, 0.25, 0.6643]], "relaxed_in": "r²SCAN+rVV10", "starting_structure": "a calculated one from the Materials Project"}, "values": {"electronic_permittivity": 5.52, "refractive_index": 2.35, "principal_refractive_indices": [2.181, 2.428, 2.428], "birefringence": 0.247, "reflectance_below_the_gap": 0.162, "electronic_polarisability_Å3_per_formula_unit": 11.2, "electronic_permittivity_tensor": [[5.9, 0, 0], [0, 5.9, 0], [0, 0, 4.76]], "born_charges_e": [{"site": "Th", "mean": 5.14, "tensor": [[6.04, 0, 0], [0, 6.04, 0], [0, 0, 3.35]]}, {"site": "N", "mean": -3.77, "tensor": [[-4.46, 0, 0], [0, -4.46, 0], [0, 0, -2.4]]}, {"site": "I", "mean": -1.37, "tensor": [[-1.57, 0, 0], [0, -1.57, 0], [0, 0, -0.95]]}]}, "ground_state": {"method": "r²SCAN+rVV10", "program": "dft", "energy_above_hull_meV_per_atom": 0, "magnetic_order": "none"}, "run_times": {"this_property": ["HSE06 single point (6 atoms, 16 k-points): 8 s on 16 vCPUs (AMD EPYC).", "HSE06 DFPT permittivity and Born charges with their ground state (6 atoms, 16 k-points, 16-point k-mesh for the field's response in a reduced basis, 256-point k-mesh for the sum of the electric susceptibility, 3×3×3 k-mesh for the exact exchange in that response): 10 min on 16 vCPUs (AMD EPYC).", "Together these used 2.8 vCPU-hours."]}}